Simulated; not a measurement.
{"formula": "ScHf3Pt12", "space_group": "P4/mmm", "property": "optical response and colour of a metal", "method": {"name": "r²SCAN", "program": "dft", "known_error": "In our tests on 21 metals, its reflectance near 633 nm missed the measured one by 4 percentage points in the median, but by 19 to 28 in copper, TiN and AuAl₂, and in an earlier test by 38 in VN."}, "notes": ["The spectrum is that of independent particles, without local fields or spin–orbit coupling. The free electrons' damping isn't calculated, but taken as 0.1 eV. The transitions between bands are smeared by 0.1 eV, and their lifetimes, which would smooth peaks and dips, are left out.", "A reflectance is a flat surface's at normal incidence, and the colour is that of its mirror reflection in daylight. They and ε are means over polarisations. The film is free-standing and has that mean ε, and the sunlight is AM1.5G. The sphere is far smaller than the wavelength, and a value for a range is a mean over photon energy. The dip is the lowest clear local minimum from 390 to 750 nm, and its place is only rough.", "The lowest plasmon is taken as the first energy at which ε₁ rises through zero with an ε₂ under 2, or under 5 if that zero is sharp."], "values": {"unscreened_plasma_energy_of_free_electrons_eV": 3.1, "polarisation_of_plasmon_and_onset": "none, as they are those of the mean ε", "lowest_plasmon_eV": null, "interband_onset_eV": null, "reflectance_percent": {"450 nm": 58, "550 nm": 53, "633 nm": 60, "650 nm": 60}, "permittivity_at_633_nm": {"ε1": 17, "ε2": 40}, "dip_in_reflectance": {"wavelength_nm": 530, "reflectance_percent": 53}, "interband_ε2": {"0.5 eV": 13, "0.75 eV": 13, "1 eV": 11, "1.25 eV": 14, "1.5 eV": 20, "2 eV": 38, "3 eV": 31, "5 eV": 9.7}, "colour_CIELAB": {"L*": 79, "a*": 5, "b*": -3, "C*": 6}, "sunlight_absorbed_by_an_opaque_piece_percent": 46, "daylight_through_a_10_nm_film_percent": 14, "width_of_hyperbolic_range_eV": 0.0, "absorption_of_a_small_sphere_in_water_um2_per_um3": {"400 to 700 nm": 6.8, "700 to 1350 nm": 1.9}, "mean_interband_ε2_from_800_to_2500_nm": 14}, "structure": {"cell": {"a": 4.001, "c": 15.989}, "sites": [["Sc", "1a", 0, 0, 0], ["Hf", "1b", 0, 0, 0.5], ["Hf", "2g", 0, 0, 0.2472], ["Pt", "1c", 0.5, 0.5, 0], ["Pt", "1d", 0.5, 0.5, 0.5], ["Pt", "2h", 0.5, 0.5, 0.2505], ["Pt", "4i", 0, 0.5, 0.1254], ["Pt", "4i", 0, 0.5, 0.3751]], "relaxed_in": "r²SCAN", "starting_structure": "a calculated one from the Alexandria database"}, "ground_state": {"method": "r²SCAN", "program": "dft", "energy_above_hull_meV_per_atom": 0, "magnetic_order": "none"}, "notes_on_the_results": {"notes": ["The mean ε₁ first rises through zero at 0.54 eV, but with an ε₂ of 20 that is too damped to count as a plasmon. The mean ε has no plasmon up to 24 eV.", "Up to 8 eV, the mean ε₂ of the transitions between bands has local peaks of 40 at 1.9 eV, 33 at 2.8 eV and 22 at 4.4 eV. It is already over 1 at 0.3 eV, the lowest energy that is looked at, so no onset is given.", "Between 0.5 and 5 eV, a small sphere of it in water absorbs with its most prominent peak at 3.87 eV, where its cross-section for each volume is 29 μm² per μm³ and ε is −0.72 + 13i for the polarisation that absorbs most. By 5 eV that cross-section has risen further, to 46. The sphere's plasmon needs ε₁ near −3.5 and a small ε₂.", "From 3.00 eV to 3.09 eV, ε₁ is negative for one polarisation and positive for another, and that is the widest of several such stretches. But to count as hyperbolic it has to be larger in size than ε₂ in both, and no such range is 0.05 eV wide. Within that stretch it comes nearest at 3.02 eV, where ε is −0.75 + 31i across c and 0.84 + 31i along c."]}, "run_times": {"this_property": ["r²SCAN single point with independent-particle optics (16 atoms, 256 k-points, 128-point k-mesh for the optics, 312 bands, k·p interpolation between the k-points): 9.3 min on 4 vCPUs (Intel Xeon)."]}}